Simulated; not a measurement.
{"formula": "SrRuO4", "space_group": "I4_1/amd", "property": "altermagnetism and spin splitting", "method": {"name": "r²SCAN", "program": "dft", "known_error": "Its classing of a given order agreed with a second analysis for all 137 antiferromagnets in our tests, so it is as sure as the calculated order and structure."}, "notes": ["These values belong to the calculated collinear order, which may well not be the real one, and another order would have others.", "The remaining notes are on the crystal's structure and ground state.", "r²SCAN can choose the wrong magnetic order, or give one to a crystal that really has none."], "caution": "The crystal's structure or ground state is in some doubt; see the notes after the results.", "structure": {"origin_choice": 2, "cell": {"a": 7.677, "c": 6.76}, "sites": [["Sr", "4a", 0, 0.75, 0.125], ["Ru", "4b", 0, 0.25, 0.375], ["O", "16h", 0, 0.0707, 0.2106]], "relaxed_in": "r²SCAN", "starting_structure": "a calculated one from the Alexandria database"}, "values": {"is_altermagnet": false, "largest_spin_moment_within_a_sphere_μB": 0.78}, "ground_state": {"method": "r²SCAN", "program": "dft", "energy_above_hull_meV_per_atom": 28, "magnetic_order": "antiferromagnetic"}, "notes_on_the_results": {"notes": ["In the calculated order, spins are opposed in all of the Ru–Ru pairs at 4.19 Å. The real crystal's pattern can be another.", "It isn't an altermagnet, since an inversion takes one spin's atoms to the other's, which makes the two spins' bands the same at every k-point. None of the orders that were searched is one.", "The remaining notes are on the crystal's structure and ground state.", "The crystal lies 28 meV per atom above another structure of this formula, one from our own calculations in space group I4_1/a.", "Without a U, the gap in r²SCAN of a compound with moments on an open d shell can be several times too narrow.", "The ground state leaves out spin–orbit coupling, which is strong on Ru, and can change or remove the moments, and with them the order and any gap."]}}